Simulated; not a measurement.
{"material": "amorphous SiO₂/largely crystalline HfO₂ with an oxide layer of 50% Ca and 50% Zr", "family": "dipole layers between amorphous silica and largely crystalline hafnia", "design": {"dopant": "Zr", "codopant": "Ca", "share": 50}, "added_cations_1e14_per_cm2": {"Ca": 3.63, "Zr": 3.63}, "method": "Learned potentials made this structure. NEP89 quenched the two films, and PET-MAD relaxed them, and then, with every mass set to 25 u, melted the middle of the stack at 5000 K, held it at 3200 K for 4.5 ps, cooled it to 1400 K in 9 ps and then to 100 K, and relaxed it. r²SCAN at 500 eV (PAW, Γ point, dipole correction) then relaxed it for up to 12 steps, towards 0.12 eV/Å. Atoms tagged 0 stayed where the potentials put them, and those tagged 2 moved as one body. The undoped stacks' and crystalline oxides' values were calculated beforehand in the DFT code, with the same PAW files. A threshold shift is the vacuum step of a blank, which is the same stack with a layer of HfO₂, less this stack's.", "check_against_measurements": "This method missed its check: for six elements, differences between mean shifts were 0.32 V off, where 0.25 was allowed and predicting no change gives 0.44. That supports a large change's direction, and not its size. The other quantities are unchecked. No measured shift was compared for Ca. No measured shift was compared for Zr.", "limits": "There is no silicon channel, gate metal or fixed charge, and the layer was put at the interface by hand. The potentials have no explicit long-range electrostatics. PET-MAD's energies favour large dipoles more than r²SCAN's do, so it probably exaggerates differences between layers. The slab's free faces can set its gap. The melt's height is fixed by an assumed volume for each oxide, which the added thickness mostly repeats.", "note": "This is one small glass. Its step scatters from glass to glass by 0.6 to 1.2 V, depending on the layer, so only the mean of many is a prediction. A state's shares are as the DFT code divides it among the atoms, and another division would give other shares.", "zero_of_the_shifts": "The blank only adds HfO₂ to HfO₂, which should shift nothing, yet its vacuum step lies 0.26 ± 0.05 V from that of the stack with no layer, for an unknown cause. So the zero of these shifts is unsure by about that much, and those from the blank were mostly more negative than the measured ones.", "threshold_shift_of_all_cells_V": {"mean": -0.482, "standard_error": 0.075, "cells": 127, "mean_from_the_stack_with_no_layer": -0.213}, "r2SCAN": {"vacuum_step_hafnia_less_silica_eV": -2.996, "slab_gap_eV": 2.444, "highest_filled_state_shares": {"O": 0.94, "Si": 0.03, "Hf": 0.0, "Ca": 0.02, "Zr": 0.0}, "lowest_empty_state_shares": {"O": 0.38, "Si": 0.0, "Hf": 0.43, "Ca": 0.0, "Zr": 0.18}, "threshold_shift_V": 1.403, "largest_force_left_eV_per_angstrom": 0.085, "dopants": {"Ca": {"effective_coordination_number": 4.37, "oxygen_bond_angstrom": 2.331, "share_of_its_oxygens_on_Si": 0.88, "share_of_its_oxygens_on_Hf": 0.12}, "Zr": {"effective_coordination_number": 5.4, "oxygen_bond_angstrom": 2.102, "share_of_its_oxygens_on_Si": 0.5, "share_of_its_oxygens_on_Hf": 0.5}}, "Si_O_Si_bridges": 39, "oxygens_on_one_Si": 18, "O_O_bonds": 0}, "structure_from_the_learned_potentials": {"cell_angstrom": [10.5, 10.5, 29.0], "elements": "O O O Si O Si O Si O O O Si Si O Si O Si O O Si O O O Si Si O O O Si Si O Si O Si O Si O Si O Si O O Si O Si O O O O Si O O O O O O O O O O Si O Si O Si O O O O O Si O O O O O Hf O Hf Hf Hf Hf O O O O Hf O O Hf O O Hf O O Hf O O Hf O O O Hf O O O O Hf O Hf Hf O O O Hf O Hf O Hf O Hf O O Hf O O O O O O O O O O Hf Hf O Hf O Hf O O Hf O O Ca Ca O O Zr Ca O Zr Zr O O O O Zr O Ca O O O", "tags": "00010110010111000001011011011100011010101001101101001010110000110101000111112111221121212222221222112111212122122211121211122221211211212212211211111111111111111111", "positions_angstrom": [[5.747, 2.725, 7.736], [1.735, 3.892, 5.768], [0.318, 4.396, 7.914], [6.527, 2.787, 9.17], [6.294, 5.914, 7.597], [4.273, 3.309, 11.376], [3.022, 8.661, 10.358], [0.259, 4.372, 6.287], [9.318, 0.576, 5.506], [10.45, 5.523, 11.553], [5.131, 6.697, 5.501], [8.147, 0.459, 10.524], [2.535, 8.936, 11.972], [1.258, 0.694, 15.515], [8.843, 1.992, 6.166], [10.344, 5.91, 5.884], [7.461, 5.685, 8.699], [9.013, 8.357, 6.146], [1.593, 8.544, 7.87], [4.332, 0.892, 12.92], [6.5, 4.325, 5.546], [5.911, 0.703, 13.212], [3.468, 10.467, 17.504], [5.953, 2.95, 6.147], [9.698, 6.077, 12.817], [2.082, 3.096, 16.101], [3.918, 0.04, 8.733], [2.73, 7.46, 12.638], [7.478, 7.771, 11.206], [3.25, 8.89, 8.751], [9.634, 3.344, 5.676], [9.035, 6.769, 6.348], [1.346, 0.962, 8.539], [8.84, 3.6, 14.718], [3.84, 1.737, 11.648], [6.416, 5.857, 5.967], [8.605, 7.292, 12.34], [2.049, 9.017, 6.388], [7.166, 1.316, 9.51], [10.226, 0.905, 8.569], [7.305, 6.618, 10.038], [4.352, 7.884, 7.839], [3.193, 3.701, 6.496], [0.15, 6.902, 13.939], [7.86, 7.166, 16.518], [0.735, 9.336, 5.53], [1.141, 9.566, 12.32], [4.718, 3.836, 12.894], [9.304, 1.963, 7.735], [7.524, 1.086, 13.421], [8.743, 6.346, 7.921], [9.842, 10.011, 7.843], [6.076, 7.8, 12.001], [4.4, 3.028, 5.583], [8.968, 4.859, 13.692], [3.531, 5.275, 6.977], [5.559, 3.2, 10.393], [3.24, 4.377, 10.814], [7.236, 1.981, 5.831], [2.794, 10.474, 6.495], [9.833, 9.723, 6.242], [7.792, 6.409, 5.393], [0.731, 2.166, 15.98], [8.506, 4.067, 16.222], [3.943, 6.858, 6.603], [9.68, 0.775, 10.071], [7.516, 4.09, 9.016], [7.845, 9.331, 10.671], [2.828, 7.73, 5.79], [3.059, 2.506, 7.618], [2.815, 0.906, 7.848], [3.701, 9.873, 12.868], [2.056, 2.699, 19.769], [5.386, 0.111, 19.365], [2.262, 5.46, 19.591], [10.247, 2.743, 14.832], [0.42, 5.515, 23.177], [2.862, 5.586, 16.356], [9.041, 3.996, 18.167], [0.354, 1.345, 19.391], [2.171, 8.18, 22.072], [7.419, 5.516, 23.177], [0.522, 7.788, 18.062], [7.398, 9.908, 18.11], [7.42, 6.768, 21.593], [4.485, 5.2, 18.346], [9.169, 8.179, 22.075], [0.44, 10.294, 17.913], [7.417, 4.044, 21.789], [5.666, 2.928, 22.079], [0.418, 9.294, 21.789], [9.168, 4.368, 23.604], [7.42, 0.263, 23.183], [7.417, 1.517, 21.601], [9.198, 0.137, 19.676], [0.419, 0.262, 23.183], [5.674, 9.616, 23.604], [2.169, 4.366, 23.607], [2.45, 4.226, 17.928], [0.46, 4.784, 18.051], [7.422, 9.297, 21.786], [5.72, 7.63, 19.964], [7.541, 6.563, 19.472], [7.053, 4.766, 18.735], [5.664, 1.56, 23.555], [8.706, 6.346, 17.632], [2.167, 6.808, 23.545], [0.391, 6.334, 19.462], [5.669, 6.811, 23.547], [3.918, 5.516, 23.175], [5.765, 3.472, 17.984], [3.916, 4.042, 21.787], [9.167, 9.614, 23.607], [9.171, 1.558, 23.555], [2.06, 9.119, 18.326], [9.084, 7.942, 19.855], [9.342, 9.136, 18.183], [2.166, 1.556, 23.558], [5.469, 9.307, 17.772], [5.666, 4.37, 23.601], [3.747, 1.36, 19.483], [2.31, 4.805, 13.803], [5.608, 2.605, 19.916], [2.167, 2.925, 22.082], [0.419, 6.767, 21.592], [3.919, 6.768, 21.592], [2.172, 9.614, 23.602], [6.933, 6.68, 15.306], [9.171, 6.809, 23.549], [6.515, 7.442, 17.572], [2.257, 7.96, 19.976], [0.419, 1.516, 21.6], [3.892, 2.65, 17.93], [3.88, 7.884, 17.88], [9.167, 2.928, 22.081], [3.891, 6.704, 19.557], [3.916, 1.517, 21.6], [5.672, 8.18, 22.073], [9.2, 5.344, 19.88], [3.921, 0.263, 23.182], [3.924, 9.296, 21.789], [9.222, 2.665, 19.835], [7.358, 1.041, 19.479], [0.419, 4.043, 21.79], [5.24, 4.218, 16.029], [1.12, 4.734, 9.894], [6.442, 8.681, 14.046], [3.726, 1.556, 14.316], [2.193, 8.587, 15.496], [3.641, 3.737, 14.679], [4.485, 6.152, 12.128], [7.368, 2.26, 17.916], [2.125, 6.672, 14.48], [3.146, 10.29, 15.481], [8.157, 10.269, 14.07], [8.064, 1.257, 11.918], [5.139, 9.507, 15.806], [2.127, 0.116, 19.727], [4.954, 6.238, 16.305], [7.724, 2.503, 14.191], [10.252, 9.333, 14.07], [4.346, 6.584, 14.504], [0.029, 2.296, 17.495], [8.746, 8.494, 16.26]]}, "structure_after_r2SCAN": {"cell_angstrom": [10.5, 10.5, 29.0], "elements": "O O O Si O Si O Si O O O Si Si O Si O Si O O Si O O O Si Si O O O Si Si O Si O Si O Si O Si O Si O O Si O Si O O O O Si O O O O O O O O O O Si O Si O Si O O O O O Si O O O O O Hf O Hf Hf Hf Hf O O O O Hf O O Hf O O Hf O O Hf O O Hf O O O Hf O O O O Hf O Hf Hf O O O Hf O Hf O Hf O Hf O O Hf O O O O O O O O O O Hf Hf O Hf O Hf O O Hf O O Ca Ca O O Zr Ca O Zr Zr O O O O Zr O Ca O O O", "tags": "00010110010111000001011011011100011010101001101101001010110000110101000111112111221121212222221222112111212122122211121211122221211211212212211211111111111111111111", "positions_angstrom": [[5.747, 2.725, 7.736], [1.735, 3.892, 5.768], [0.318, 4.396, 7.914], [6.516, 2.804, 9.143], [6.294, 5.914, 7.597], [4.093, 3.352, 11.096], [2.912, 8.606, 10.25], [0.259, 4.372, 6.287], [9.318, 0.576, 5.506], [10.078, 5.76, 11.24], [5.131, 6.697, 5.501], [8.084, 0.46, 10.386], [2.199, 8.901, 11.731], [0.812, 0.568, 14.929], [8.843, 1.992, 6.166], [10.344, 5.91, 5.884], [7.461, 5.685, 8.699], [9.013, 8.357, 6.146], [1.593, 8.544, 7.87], [3.99, 0.917, 12.556], [6.5, 4.325, 5.546], [5.572, 0.692, 12.76], [3.049, 10.287, 17.01], [5.953, 2.95, 6.147], [9.332, 6.151, 12.554], [1.522, 2.962, 15.601], [3.918, 0.04, 8.733], [2.375, 7.446, 12.421], [7.237, 7.866, 11.041], [3.238, 8.895, 8.682], [9.634, 3.344, 5.676], [9.035, 6.769, 6.348], [1.346, 0.962, 8.539], [8.388, 3.582, 14.234], [3.516, 1.802, 11.299], [6.416, 5.857, 5.967], [8.28, 7.464, 12.286], [2.049, 9.017, 6.388], [7.132, 1.319, 9.39], [10.226, 0.905, 8.569], [7.19, 6.614, 10.001], [4.352, 7.884, 7.839], [3.193, 3.701, 6.496], [-0.241, 6.866, 13.739], [7.42, 6.916, 15.959], [0.735, 9.336, 5.53], [0.782, 9.504, 12.001], [4.359, 3.852, 12.644], [9.304, 1.963, 7.735], [7.131, 1.117, 13.153], [8.743, 6.346, 7.921], [9.842, 10.011, 7.843], [5.791, 7.925, 11.738], [4.4, 3.028, 5.583], [8.573, 4.858, 13.253], [3.531, 5.275, 6.977], [5.518, 3.171, 10.358], [3.185, 4.489, 10.456], [7.236, 1.981, 5.831], [2.794, 10.474, 6.495], [9.833, 9.723, 6.242], [7.792, 6.409, 5.393], [0.213, 2.002, 15.414], [8.109, 4.047, 15.738], [3.943, 6.858, 6.603], [9.644, 0.759, 10.052], [7.516, 4.09, 9.016], [7.706, 9.358, 10.485], [2.828, 7.73, 5.79], [3.059, 2.506, 7.618], [2.815, 0.906, 7.848], [3.291, 9.913, 12.63], [1.552, 2.486, 19.163], [4.928, -0.088, 18.844], [1.707, 5.282, 19.031], [9.728, 2.616, 14.287], [-0.107, 5.277, 22.559], [2.431, 5.338, 15.876], [8.531, 3.747, 17.655], [-0.152, 1.06, 18.775], [1.644, 7.941, 21.455], [6.892, 5.278, 22.559], [0.018, 7.542, 17.42], [6.916, 9.72, 17.515], [6.894, 6.53, 20.976], [3.976, 4.934, 17.887], [8.642, 7.941, 21.458], [-0.094, 10.042, 17.253], [6.891, 3.806, 21.172], [5.139, 2.69, 21.461], [-0.108, 9.056, 21.172], [8.641, 4.13, 22.987], [6.894, 0.025, 22.565], [6.89, 1.279, 20.984], [8.716, -0.132, 19.073], [-0.108, 0.024, 22.566], [5.147, 9.378, 22.987], [1.642, 4.128, 22.989], [1.928, 3.961, 17.461], [-0.063, 4.534, 17.523], [6.895, 9.059, 21.168], [5.19, 7.455, 19.349], [7.02, 6.356, 18.891], [6.552, 4.604, 18.067], [5.137, 1.322, 22.938], [8.298, 6.257, 17.144], [1.64, 6.57, 22.927], [-0.175, 6.117, 18.842], [5.142, 6.573, 22.929], [3.391, 5.277, 22.557], [5.26, 3.249, 17.429], [3.389, 3.804, 21.169], [8.64, 9.376, 22.99], [8.644, 1.32, 22.938], [1.55, 8.864, 17.582], [8.586, 7.715, 19.276], [8.83, 8.882, 17.563], [1.64, 1.318, 22.94], [4.99, 9.106, 17.27], [5.14, 4.132, 22.983], [3.234, 1.095, 18.852], [1.811, 4.748, 13.337], [5.104, 2.398, 19.326], [1.64, 2.687, 21.464], [-0.108, 6.529, 20.974], [3.392, 6.53, 20.974], [1.645, 9.375, 22.985], [6.475, 6.374, 14.798], [8.645, 6.571, 22.931], [6.087, 7.258, 17.019], [1.75, 7.787, 19.321], [-0.108, 1.277, 20.982], [3.388, 2.412, 17.328], [3.456, 7.625, 17.256], [8.64, 2.689, 21.463], [3.346, 6.499, 18.96], [3.389, 1.278, 20.982], [5.145, 7.941, 21.455], [8.653, 5.098, 19.328], [3.394, 0.025, 22.565], [3.397, 9.057, 21.171], [8.679, 2.382, 19.271], [6.897, 0.832, 18.881], [-0.108, 3.804, 21.172], [4.797, 4.036, 15.552], [0.977, 4.89, 9.83], [6.265, 8.674, 13.805], [3.379, 1.543, 13.962], [1.752, 8.508, 15.293], [3.137, 3.682, 14.273], [4.231, 6.235, 11.819], [6.895, 2.069, 17.328], [1.71, 6.547, 14.165], [2.749, 10.19, 14.956], [7.735, 10.382, 13.961], [7.962, 1.214, 11.792], [4.709, 9.405, 15.316], [1.586, -0.1, 19.061], [4.563, 6.038, 15.872], [7.159, 2.602, 13.789], [9.794, 9.307, 13.659], [3.9, 6.454, 14.135], [-0.509, 2.049, 16.925], [8.206, 8.281, 15.609]]}, "run_times": ["melt and quench of 2 cells with the learned potential PET-MAD, 64 runs (164 atoms): 1,963 to 5,732 s each on 4 vCPUs (AMD EPYC, Intel Xeon).", "r²SCAN relaxation, 127 runs (164 atoms): 104 to 916 s each on 16 vCPUs (AMD EPYC, Intel Xeon).", "HSE06 single point, 4 runs (164 atoms): 477 to 692 s each on 16 vCPUs (AMD EPYC, Intel Xeon)."]}